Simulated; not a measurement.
{"step": "WOCl* → WCl* + O*", "face": "W(110)", "about": "Part of a network of reactions for the thermal atomic layer deposition of W on itself. The slab was cut from the crystal at rev-vdW-DF2's lattice (a = 3.172 Å), and is 6.7 Å thick, with its lowest 50% of atoms held. In rev-vdW-DF2's tests of this slab with Cl, CO and an adatom, a finer k-mesh than the energies' moved an energy of adsorption by up to 0.04 eV (2.1%), a wider cell (where the site was the same) by 0.010 eV (0.5%), and more held layers by 0.02 eV (0.8%), where the percentages are of those energies' mean size.", "method": "Plane-wave PAW DFT in our DFT code. rev-vdW-DF2 made the structures and vibrations, from starts that learned potentials proposed, and r²SCAN+rVV10, optB88-vdW and RPBE are single points on those structures. optB88-vdW is close kin to rev-vdW-DF2, so their agreement shows little, and RPBE has no dispersion, so it binds large fragments too weakly. A star marks what is adsorbed. Each fragment is alone in its cell on a clean face, where a film that grows is crowded and rough. Energies are electronic, with no zero-point energy unless they say so. The slab is W64, with its lowest 32 atoms held, in a cell of 1.14 nm² by 25 Å, with a dipole correction. Its k-mesh is 3×3 for structures and 3×3 for energies, which are extrapolated from a Gaussian smearing of 0.2 eV. Each energy had a search for lower electronic states. rev-vdW-DF2's also tested for a magnet, and the other methods have spin only where it found one. Wavenumbers are with the slab held still, so by the reduced mass the stretch of a bond to one of its atoms is too low, by up to about half where that atom is much the lighter. Reactants and products are each at their lowest found, and apart, from runs that aren't among those timed here. Atoms count as bonded within 1.22 times the sum of their covalent radii plus 0.1 Å, and hollows of different stacking aren't told apart.", "search": "The learned potential PET-MAD began 18 scans and 40 guesses with the bonds half made, and refined the lowest, which it also tried at 24 other places. Another learned potential climbed from 32 copies of the lowest tops. DFT tried 3 of the lowest paths, and a lower one may exist. Moves between sites and conformers are taken to be faster than the step. One calculator jumped between all these structures, which is the likely cause of any warning on its trajectory's energy.", "known_errors": ["Against 15 barriers of small molecules on Ru, Rh, Ir and NiAl, derived from measurements (three are those of functionals that match molecular beams, one of them RPBE), the mean absolute error was 0.41 eV (46% of the mean size) in rev-vdW-DF2, 0.50 (55%) in r²SCAN+rVV10, 0.35 (39%) in optB88-vdW and 0.16 (18%) in RPBE. On average rev-vdW-DF2 put the 7 from the gas 0.56 eV (77%) too low, the 5 splittings on the surface 0.29 eV (31%) too low and the 3 recombinations 0.28 eV (22%) too high. In rev-vdW-DF2, 29 differences between them of over 0.2 eV (0.87 on average) were 58% off, and 86% had the right sign. So rev-vdW-DF2 missed our pass mark (0.2 eV and 25%, with differences under 50% off and 85% right in sign). RPBE met it. Trends between faces are barely tested. No measured case had a halogen, a precursor or a large ligand, or was on Mo or a silicide.", "In all 26 whole reactions that were checked against tabulated enthalpies (of metal halides, carbonyls and RuO₄), all four methods put the way from the gaseous precursor to the film too far uphill, by a mean 1.6 to 1.9 eV a molecule (47% to 57% of the mean size). Their spread doesn't show this error, and how it's shared among the steps is unknown.", "A random 162 steps were searched again on PET-MAD alone, about three times as hard and from another seed. In rev-vdW-DF2 its top was over 0.1 eV lower (about 14% of a typical barrier) in 24, and that much higher in 11. Only 10 of the lower ones were converged saddles that lead to the products, and those were at most 0.5 eV lower.", "As a test of the program alone, VASP made r²SCAN+rVV10 single points on the same structures for 1099 steps of smaller fragments without spin. Its barriers differed from our DFT code's by a mean 0.004 eV (0.6% of their mean size), and by at most 0.03."], "outcome": "The top is a saddle that was converged on DFT's forces, with a negative curvature along its mode. DFT relaxations from its two sides gave the structures before and after it. Those could stop at 0.05 eV/Å, so either may be a shelf and no true minimum.", "top_above_the_reactants_eV": {"rev-vdW-DF2": 1.02, "r²SCAN+rVV10": 0.92, "optB88-vdW": 1.01, "RPBE": 0.9, "range": "0.12 eV, 12% of their mean size (0.10 eV without RPBE)"}, "reaction_energy_eV": {"rev-vdW-DF2": 0.06, "r²SCAN+rVV10": -0.08, "optB88-vdW": 0.07, "RPBE": -0.08, "range": "0.15 eV, of values near zero (0.15 eV without RPBE)", "signs": "differ"}, "rates": {"about": "By transition-state theory, at kT/h over the highest in free energy of the top and the two sides, with no tunnelling, diffusion or count of equivalent paths. Where two fragments meet, a constant is per site, and is to be multiplied by both coverages. The adsorbate's atoms vibrate harmonically on a rigid slab, with imaginary modes and those under 50 cm⁻¹ raised to that, which understates the entropy of what is loosely bound.", "°C": [200, 300, 400], "forward": {"rev-vdW-DF2_zero_point_change_to_the_top_eV": -0.03, "rev-vdW-DF2_prefactor_over_the_top_at_300_°C_per_s": "2.2e+13", "log10_rate_constant_per_s": {"rev-vdW-DF2": [2.8, 4.7, 6.0], "r²SCAN+rVV10": [3.9, 5.6, 6.7], "optB88-vdW": [2.9, 4.8, 6.1], "RPBE": [4.1, 5.7, 6.9], "range": [1.3, 1.0, 0.9], "range_without_RPBE": [1.1, 0.9, 0.7]}}, "backward": {"rev-vdW-DF2_zero_point_change_to_the_top_eV": -0.02, "rev-vdW-DF2_prefactor_over_the_top_at_300_°C_per_s": "6.7e+12", "log10_rate_constant_per_s": {"rev-vdW-DF2": [2.8, 4.6, 5.8], "r²SCAN+rVV10": [2.4, 4.2, 5.5], "optB88-vdW": [3.0, 4.7, 6.0], "RPBE": [2.6, 4.4, 5.7], "range": [0.6, 0.5, 0.5], "range_without_RPBE": [0.6, 0.5, 0.5]}}}, "in_rev-vdW-DF2": {"apart": {"WOCl*": "W to 4 W; Cl to 1 W; O to 1 W", "WCl*": "W to 4 W", "O*": "O to 3 W"}, "along_the_path": {"before": {"eV_against_the_top_on_the_structures_mesh": -0.48, "parting_W1–O3_Å": 2.08, "bonded": "W to 4 W; O to 3 W"}, "top": {"eV_against_the_top_on_the_structures_mesh": 0.0, "parting_W1–O3_Å": 3.13, "bonded": "W to 4 W; O to 3 W"}, "after": {"eV_against_the_top_on_the_structures_mesh": -0.89, "parting_W1–O3_Å": 3.56, "bonded": "W to 4 W; O to 3 W"}}, "at_the_top": {"bonds_to_the_slab_Å": {"W1–W(s)": [2.52, 2.56, 2.58, 3.2], "O3–W(s)": [1.98, 2.08, 2.38]}, "own_bonds_Å": {"W1–Cl2": 2.29}, "bader_charge_e": -1.22, "bader_charges_e": {"W1": 0.43, "Cl2": -0.55, "O3": -1.1}, "work_function_eV": {"clean": 5.02, "with_it": 5.4}, "d_band_centre_of_the_bonded_atoms_when_clean_eV": 0.0, "largest_move_of_a_slab_atom_Å": 0.13, "wavenumbers_cm-1": "174i 35 38 85 119 164 364 384 477", "structure_Å": "W1 0.00 0.00 1.92; Cl2 0.48 -0.48 4.11; O3 -1.03 2.88 1.24; W(s) -1.26 -1.02 0.00; W(s) -2.13 1.55 0.10; W(s) 1.53 -0.95 0.11; W(s) 0.64 1.66 0.05; W(s) -0.28 4.27 0.04"}}, "run_times": ["a search for a fragment's poses with the learned potential PET-MAD (67 atoms): 249 s on 16 vCPUs (AMD EPYC).", "a search for a step's saddles with the learned potential PET-MAD (67 atoms): 698 s on 16 vCPUs (Intel Xeon).", "rev-vdW-DF2 search for a saddle and its ends in our DFT code, with the learned potential PET-MAD choosing the steps, 2 runs (67 atoms): 2,257 to 4,041 s each on 16 vCPUs (AMD EPYC, Intel Xeon).", "rev-vdW-DF2 relaxation of a slab in our DFT code (64 atoms): 78 s on 16 vCPUs (Intel Xeon).", "rev-vdW-DF2 single point on a slab in our DFT code, with a search for lower electronic states, 3 runs (64 to 67 atoms): 122 to 322 s each on 16 vCPUs (AMD EPYC, Intel Xeon).", "r²SCAN+rVV10 single point on a slab in our DFT code, with a search for lower electronic states, 2 runs (64 to 67 atoms): 145 to 151 s each on 16 vCPUs (AMD EPYC).", "optB88-vdW single point on a slab in our DFT code, with a search for lower electronic states, 2 runs (64 to 67 atoms): 45 to 129 s each on 16 vCPUs (AMD EPYC, Intel Xeon).", "RPBE single point on a slab in our DFT code, with a search for lower electronic states, 2 runs (64 to 67 atoms): 29 to 43 s each on 16 vCPUs (AMD EPYC, Intel Xeon).", "searches for saddles and their ends with a learned potential, and not DFT (67 atoms): 16 s on one shared H100.", "rev-vdW-DF2 force constants of an adsorbate by finite differences in our DFT code (67 atoms): 773 s on 16 vCPUs (Intel Xeon)."]}